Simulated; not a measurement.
{"material": "Pm-3m MgAg(111) on Fd-3m LaMg₂(111)", "family": "joints between two conductors", "design": {"substrate": "LaMg2", "film": "MgAg", "fit": 1}, "method": "One abrupt interface between two stoichiometric slabs in vacuum, at 0 K, with the film strained to the substrate. Indices are on the axes of each space group's standard setting. Each crystal was relaxed beforehand in r²SCAN+rVV10 in VASP. The learned potential PET-MAD ranked its faces and endings, and with D3 chose the arrangement, and but for magnetic metals and some other magnets set the film's thinning and inner displacements and each slab's far face, which DFT holds as they are. r²SCAN+rVV10 in our DFT code (PAW, 480 eV, dipole correction) relaxed up to 6 Å on each side of the interface, and the same atoms of each slab alone, for up to three pairs of endings. The values are those of the pair with the highest work of separation less the cost of its two cuts, which is the potential's less what the bare slabs gain in DFT.", "check_against_measurements": {"summary": "The works were compared with published values for 30 pairs. The 6 pairs of solid elements, whose values rest on estimated surface energies, were 0.27 J/m² off (root mean square), but the 24 of a metal on a carbide, nitride or boride, mostly measured as liquid drops and then raised by 28% (the median by which the solid metals' calculated surface energies exceed their liquids' measured surface tensions), were 1.3 J/m² too high on average, and their differences hardly beat predicting none (1.15 against 1.26 J/m²). The work functions of 41 faces, nearly all of elements, were 0.31 eV off, and 0.11 eV too low on average. Works between other compounds, and the distance, are unchecked. About a fifth of the library was added after this comparison: most of its magnets, ordered alloys and semimetals, every crystal of over 24 atoms, and those with Pr, Nd or a noble gas.", "properties": {"work of separation": {"bar": "missed, with an error in a change of 1.18 J/m², against a bar of 0.45 and 1.44 for predicting no change", "least_change_taken_as_resolved": "1.45 J/m²"}, "contact potential": {"bar": "missed, with an error in a change of 0.41 eV, against a bar of 0.30 and 0.82 for predicting no change", "least_change_taken_as_resolved": "0.45 eV"}}}, "warnings": ["Nothing tests how far the two crystals would react in time, or whether this interface could be grown. Other faces, endings or oxygen contents can give very different values."], "caution": "Some of these results are doubtful; see the notes after them.", "substrate": {"formula": "LaMg2", "space_group": "Fd-3m", "lattice_lengths_A": [8.759, 8.759, 8.759], "face": "(111)", "cells_in_the_ending": 1, "outer_planes_before_relaxing": "La, Mg at 0.6 Å, La at 1.3 Å", "on_the_relaxed_bare_face": "each element's outermost atom lies at a depth of 0.0 Å for La and 0.4 Å for Mg", "bare_work_function_eV": 3.11}, "film": {"formula": "MgAg", "space_group": "Pm-3m", "lattice_lengths_A": [3.286, 3.286, 3.286], "face": "(111)", "cells_in_the_ending": 1, "outer_planes_before_relaxing": "Ag, Mg at 0.9 Å, Ag at 1.9 Å, Mg at 2.8 Å", "on_the_relaxed_bare_face": "each element's outermost atom lies at a depth of 0.0 Å for Ag and 0.7 Å for Mg", "note": "The lattice lengths are the unstrained crystal's, and the bare levels the strained film's.", "bare_work_function_eV": 3.92}, "fit": "7 cells of MgAg(111) on 4 of LaMg₂(111), with [3-1-2] along [10-1], in 132.9 Å² and 170 atoms; the film is strained by +0.8% and +0.8% in the plane and −0.1% along its normal", "values": {"work_of_separation_J_per_m2": 1.96, "shortest_distance_across_A": 2.71, "contact_potential_eV": 0.81}, "standard_errors": {}, "definitions": {"work_of_separation_J_per_m2": "The energy to part the interface into two relaxed slabs, with the film still strained.", "shortest_distance_across_A": "The shortest distance between an atom of the substrate and one of the film.", "contact_potential_eV": "The film's work function less the substrate's, on the bare faces that join."}, "search": ["the learned potential PET-MAD, with D3's dispersion, relaxed 64 placings of 4 pairs of endings, and has a work of separation of 2.11 J/m² for this one", "LaMg₂ ends, before relaxing and in one cell of its face, in La, Mg at 0.6 Å, La at 1.3 Å", "MgAg ends, before relaxing and in one cell of its face, in Ag, Mg at 0.9 Å, Ag at 1.9 Å, Mg at 2.8 Å"], "other_endings": ["in the same DFT with LaMg₂ ending in Mg₃, La at 1.9 Å, Mg at 2.5 Å, which ranks 0.10 J/m² behind: contact potential +0.08 eV and work of separation 1.85 J/m², with a bare work function of 3.84 eV for LaMg₂ and Ag–Mg nearest across (its joined cell's furthest atom, of Ag, moved 2.37 Å; less sure, for a rearranged joined cell and the start of a reaction or of mixing)", "in the same DFT with MgAg ending in Mg, Ag at 0.9 Å, Mg at 1.9 Å, Ag at 2.8 Å, which ranks 0.29 J/m² behind: contact potential +0.34 eV and work of separation 1.65 J/m², with a bare work function of 3.45 eV for MgAg and Mg–Mg nearest across (its joined cell's furthest atom, of La, moved 1.06 Å)"], "bonding": "shortest distance across 2.71 Å (Ag–Mg, the film's atom first); contacts within 1.17 times their covalent radii and 0.7 Å of both atoms' shortest: Ag–Mg 7.5 per nm² at 2.71–3.25 Å, Ag–La 21.1 per nm² at 2.95–3.52 Å, Mg–La 7.5 per nm² at 3.07–3.65 Å, Mg–Mg 2.3 per nm² at 3.21–3.22 Å", "structure": {"cell_A": [[12.387, 0.0, 0.0], [-6.193, 10.727, 0.0], [0.0, 0.0, 40.32]], "symbols": "Mg Mg Mg La Mg La Mg Mg Mg La Mg La Mg Mg Mg La Mg La Mg Mg Mg La Mg La Mg Mg Mg La Mg La Mg Mg Mg La Mg La Mg Mg Mg La Mg La Mg Mg Mg La Mg La Mg Mg Mg La Mg La Mg Mg Mg La Mg La Mg Mg Mg La Mg La Mg Mg Mg La Mg La Mg Ag Mg Ag Mg Ag Mg Ag Mg Ag Mg Ag Mg Ag Mg Ag Mg Ag Mg Ag Mg Ag Mg Ag Mg Ag Mg Ag Mg Ag Mg Ag Mg Ag Mg Ag Mg Ag Mg Ag Mg Ag Mg Ag Mg Ag Mg Ag Mg Ag Mg Ag Mg Ag Mg Ag Mg Ag Mg Ag Mg Ag Mg Ag Mg Ag Mg Ag Mg Ag Mg Ag Mg Ag Mg Ag Mg Ag Mg Ag Mg Ag Mg Ag Mg Ag Mg Ag Mg Ag Mg Ag Mg Ag Mg Ag Mg Ag", "substrate_atoms": 72, "positions_from_the_learned_potential_A": [[1.53, 2.68, 6.88], [10.83, 2.68, 6.89], [-3.11, 10.72, 6.89], [6.18, 10.72, 8.68], [-0.01, 3.57, 9.33], [3.09, 1.79, 9.88], [-1.55, 4.47, 11.81], [1.55, 4.47, 11.81], [0.0, 1.79, 11.81], [3.1, 1.79, 13.7], [0.0, 0.0, 14.34], [-0.0, 3.58, 14.96], [4.66, 0.95, 16.8], [1.64, 0.92, 16.71], [3.11, 3.63, 16.76], [-0.0, 3.58, 18.28], [3.43, 2.21, 19.31], [0.48, 0.96, 19.81], [-1.57, 8.04, 6.88], [7.73, 8.04, 6.89], [-0.01, 5.35, 6.89], [9.28, 5.36, 8.68], [-3.1, 8.93, 9.33], [-0.01, 7.15, 9.88], [-4.65, 9.83, 11.81], [-1.55, 9.83, 11.81], [-3.1, 7.15, 11.81], [-0.0, 7.15, 13.7], [-3.1, 5.36, 14.34], [-3.12, 8.94, 14.99], [1.49, 6.33, 16.71], [-1.6, 6.25, 16.77], [-0.05, 8.93, 16.8], [-3.28, 9.03, 18.87], [-0.53, 7.24, 19.31], [-2.51, 4.48, 19.81], [7.72, 2.68, 6.88], [4.64, 2.68, 6.89], [3.09, 10.72, 6.89], [-0.01, 10.72, 8.68], [6.19, 3.57, 9.33], [9.28, 1.79, 9.88], [4.65, 4.47, 11.81], [7.74, 4.47, 11.81], [6.19, 1.79, 11.81], [9.29, 1.79, 13.7], [6.19, -0.0, 14.34], [6.2, 3.6, 14.99], [10.87, 0.86, 16.77], [7.78, 0.85, 16.8], [9.26, 3.49, 16.71], [6.36, 3.69, 18.87], [9.49, 1.3, 19.31], [6.19, 0.02, 19.68], [4.63, 8.04, 6.88], [1.54, 8.04, 6.89], [6.18, 5.35, 6.89], [3.08, 5.36, 8.68], [3.09, 8.93, 9.33], [6.19, 7.15, 9.88], [1.55, 9.83, 11.81], [4.65, 9.83, 11.81], [3.1, 7.15, 11.81], [6.19, 7.15, 13.7], [3.1, 5.36, 14.34], [3.11, 8.93, 14.99], [7.75, 6.27, 17.02], [4.65, 6.25, 17.01], [6.18, 8.95, 17.02], [3.1, 8.75, 18.86], [6.19, 7.15, 20.0], [2.03, 5.31, 19.81], [10.62, 1.54, 33.44], [7.97, 2.06, 32.49], [9.73, 4.1, 31.66], [10.62, 1.54, 30.66], [7.96, 2.05, 29.72], [9.73, 4.09, 28.81], [10.62, 1.54, 27.87], [7.96, 2.05, 26.92], [9.73, 4.09, 26.0], [10.64, 1.55, 25.1], [7.96, 2.06, 24.11], [9.74, 4.16, 23.17], [10.59, 1.62, 22.28], [7.98, 2.21, 21.34], [6.19, 0.01, 33.44], [3.54, 0.52, 32.49], [5.31, 2.56, 31.66], [6.19, 0.01, 30.66], [3.54, 0.52, 29.72], [5.31, 2.56, 28.81], [6.19, 0.01, 27.87], [3.54, 0.52, 26.92], [5.32, 2.59, 25.89], [6.19, 0.0, 25.3], [3.53, 0.52, 24.11], [5.29, 2.5, 21.97], [6.2, 0.0, 22.73], [3.4, 0.46, 21.34], [3.54, 7.67, 33.44], [0.89, 8.19, 32.49], [2.65, 10.23, 31.66], [3.54, 7.67, 30.66], [0.88, 8.18, 29.72], [2.65, 10.22, 28.81], [3.54, 7.67, 27.87], [0.88, 8.18, 26.92], [2.68, 10.2, 25.9], [3.57, 7.57, 25.06], [0.89, 8.17, 24.11], [2.62, 10.27, 21.93], [3.56, 7.56, 22.23], [1.01, 8.09, 21.34], [-4.43, 9.21, 33.44], [5.31, 9.72, 32.49], [0.88, 1.03, 31.66], [-4.43, 9.2, 30.66], [5.31, 9.71, 29.72], [0.88, 1.03, 28.81], [-4.42, 9.2, 27.87], [5.31, 9.71, 26.92], [0.88, 1.03, 26.0], [-4.53, 9.23, 25.06], [5.17, 9.73, 24.06], [0.83, 1.01, 23.17], [-4.53, 9.24, 22.24], [5.24, 9.53, 21.27], [-0.89, 6.14, 33.44], [-3.54, 6.65, 32.49], [-1.77, 8.69, 31.66], [-0.89, 6.14, 30.66], [-3.54, 6.65, 29.72], [-1.77, 8.69, 28.81], [-0.89, 6.14, 27.87], [-3.54, 6.65, 26.92], [-1.8, 8.69, 25.9], [-0.89, 6.11, 25.1], [-3.46, 6.76, 24.06], [-1.71, 8.7, 21.95], [-0.8, 6.13, 22.28], [-3.66, 6.79, 21.28], [2.65, 3.08, 33.44], [0.0, 3.59, 32.49], [1.77, 5.63, 31.66], [2.65, 3.07, 30.66], [-0.0, 3.58, 29.72], [1.77, 5.62, 28.81], [2.65, 3.07, 27.87], [-0.0, 3.58, 26.92], [1.77, 5.63, 25.99], [2.64, 3.08, 25.1], [0.0, 3.58, 24.19], [1.82, 5.59, 23.16], [2.6, 3.0, 22.28], [0.0, 3.59, 21.49], [7.08, 4.61, 33.44], [4.43, 5.12, 32.49], [6.19, 7.16, 31.66], [7.08, 4.6, 30.66], [4.42, 5.12, 29.72], [6.19, 7.16, 28.81], [7.08, 4.6, 27.87], [4.42, 5.11, 26.92], [6.19, 7.16, 25.99], [7.15, 4.68, 25.06], [4.48, 4.99, 24.06], [6.19, 7.16, 23.18], [7.17, 4.68, 22.24], [4.6, 5.14, 21.28]], "relaxed_positions_A": [[1.53, 2.68, 6.88], [10.83, 2.68, 6.89], [-3.11, 10.72, 6.89], [6.18, 10.72, 8.68], [-0.01, 3.57, 9.33], [3.09, 1.79, 9.88], [-1.55, 4.47, 11.81], [1.55, 4.47, 11.81], [0.0, 1.79, 11.81], [3.1, 1.79, 13.7], [0.0, 0.0, 14.34], [-0.01, 3.58, 14.88], [4.66, 0.95, 16.84], [1.62, 0.92, 16.76], [3.11, 3.63, 16.82], [-0.01, 3.59, 18.39], [3.39, 2.2, 19.37], [0.49, 0.84, 19.91], [-1.57, 8.04, 6.88], [7.73, 8.04, 6.89], [-0.01, 5.35, 6.89], [9.28, 5.36, 8.68], [-3.1, 8.93, 9.33], [-0.01, 7.15, 9.88], [-4.65, 9.83, 11.81], [-1.55, 9.83, 11.81], [-3.1, 7.15, 11.81], [0.0, 7.15, 13.7], [-3.1, 5.36, 14.34], [-3.08, 8.96, 14.98], [1.49, 6.33, 16.75], [-1.61, 6.26, 16.82], [-0.07, 8.94, 16.85], [-3.34, 8.98, 18.97], [-0.5, 7.23, 19.38], [-2.63, 4.53, 19.91], [7.72, 2.68, 6.88], [4.64, 2.68, 6.89], [3.09, 10.72, 6.89], [-0.01, 10.72, 8.68], [6.19, 3.57, 9.33], [9.28, 1.79, 9.88], [4.65, 4.47, 11.81], [7.74, 4.47, 11.81], [6.19, 1.79, 11.81], [9.29, 1.79, 13.7], [6.19, 0.0, 14.34], [6.18, 3.55, 14.97], [10.87, 0.86, 16.82], [7.77, 0.86, 16.84], [9.25, 3.5, 16.76], [6.34, 3.76, 18.97], [9.47, 1.34, 19.37], [6.17, 0.03, 19.77], [4.63, 8.04, 6.88], [1.54, 8.04, 6.89], [6.18, 5.35, 6.89], [3.08, 5.36, 8.68], [3.09, 8.93, 9.33], [6.19, 7.15, 9.88], [1.55, 9.83, 11.81], [4.65, 9.83, 11.81], [3.1, 7.15, 11.81], [6.19, 7.15, 13.7], [3.1, 5.36, 14.34], [3.08, 8.95, 14.98], [7.73, 6.26, 17.0], [4.63, 6.27, 17.01], [6.19, 8.95, 17.01], [3.16, 8.74, 18.95], [6.16, 7.16, 20.06], [2.15, 5.39, 19.91], [10.62, 1.54, 33.6], [7.97, 2.05, 32.65], [9.74, 4.09, 31.83], [10.62, 1.54, 30.83], [7.97, 2.05, 29.88], [9.74, 4.09, 28.97], [10.62, 1.54, 28.04], [7.97, 2.05, 27.09], [9.74, 4.1, 26.14], [10.64, 1.57, 25.23], [7.98, 2.03, 24.24], [9.75, 4.14, 23.3], [10.6, 1.63, 22.37], [7.95, 2.2, 21.44], [6.2, 0.01, 33.6], [3.55, 0.52, 32.65], [5.31, 2.56, 31.83], [6.2, 0.0, 30.83], [3.54, 0.51, 29.88], [5.31, 2.56, 28.97], [6.2, 0.0, 28.04], [3.54, 0.51, 27.09], [5.32, 2.59, 26.05], [6.2, 0.01, 25.44], [3.54, 0.52, 24.23], [5.25, 2.5, 22.01], [6.2, -0.01, 22.85], [3.4, 0.44, 21.44], [3.54, 7.67, 33.6], [0.89, 8.18, 32.65], [2.66, 10.22, 31.83], [3.54, 7.67, 30.83], [0.89, 8.18, 29.88], [2.66, 10.22, 28.97], [3.54, 7.67, 28.04], [0.89, 8.18, 27.09], [2.68, 10.2, 26.05], [3.56, 7.59, 25.2], [0.88, 8.17, 24.24], [2.65, 10.3, 22.01], [3.54, 7.59, 22.39], [1.02, 8.12, 21.44], [-4.42, 9.2, 33.6], [5.32, 9.72, 32.65], [0.89, 1.03, 31.83], [-4.42, 9.2, 30.83], [5.31, 9.71, 29.88], [0.89, 1.02, 28.97], [-4.42, 9.2, 28.04], [5.31, 9.71, 27.09], [0.88, 1.02, 26.14], [-4.52, 9.23, 25.21], [5.17, 9.75, 24.2], [0.83, 1.02, 23.29], [-4.51, 9.25, 22.4], [5.27, 9.48, 21.44], [-0.88, 6.14, 33.6], [-3.53, 6.65, 32.65], [-1.76, 8.69, 31.83], [-0.88, 6.13, 30.83], [-3.53, 6.64, 29.88], [-1.77, 8.69, 28.97], [-0.88, 6.13, 28.04], [-3.53, 6.64, 27.09], [-1.79, 8.69, 26.04], [-0.87, 6.11, 25.23], [-3.45, 6.75, 24.21], [-1.71, 8.66, 22.01], [-0.81, 6.11, 22.38], [-3.75, 6.79, 21.45], [2.66, 3.07, 33.6], [0.01, 3.59, 32.65], [1.77, 5.63, 31.83], [2.66, 3.07, 30.83], [0.01, 3.58, 29.88], [1.77, 5.62, 28.97], [2.66, 3.07, 28.04], [0.01, 3.58, 27.09], [1.78, 5.63, 26.14], [2.63, 3.07, 25.24], [0.01, 3.59, 24.28], [1.81, 5.59, 23.28], [2.59, 3.02, 22.38], [0.01, 3.59, 21.54], [7.08, 4.61, 33.6], [4.43, 5.12, 32.65], [6.2, 7.16, 31.83], [7.08, 4.6, 30.83], [4.43, 5.11, 29.88], [6.2, 7.15, 28.97], [7.08, 4.6, 28.04], [4.43, 5.11, 27.09], [6.19, 7.16, 26.14], [7.15, 4.67, 25.21], [4.46, 4.99, 24.22], [6.19, 7.15, 23.31], [7.15, 4.64, 22.4], [4.64, 5.2, 21.47]], "largest_force_eV_per_A": 0.035}, "notes_on_the_results": {"warnings": ["The joined cell has rearranged, moving an atom of Ag in MgAg by 1.3 Å, and another search could end elsewhere."]}, "run_times": ["structure search with the learned potential PET-MAD and D3 (170 atoms): 318 s on 16 vCPUs (AMD EPYC).", "r²SCAN+rVV10 relaxation of a slab in our DFT code, 7 runs (72 to 170 atoms): 58 to 850 s each on 16 vCPUs (AMD EPYC).", "r²SCAN+rVV10 single point of a slab in our DFT code, 7 runs (72 to 170 atoms): 53 to 651 s each on 16 vCPUs (AMD EPYC, Intel Xeon)."]}